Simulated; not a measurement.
{"formula": "Sr6Zn2Bi", "space_group": "Immm", "property": "magnetic ground state among collinear orders", "method": {"name": "r²SCAN", "program": "dft", "known_error": "On metals with no moment on V to Ni or in an f shell in our tests, it told rightly whether a magnet has a net moment or is an antiferromagnet in 4 of 7, gave moments to 7 of 18 that have no magnetic order, and made weak magnets' moments several times too large. Its competing phases and elements may have used any of our builds. Put on one zero, their energies agreed within 0.13 meV per atom in nine of ten, but about one magnetic run in fifty ended in another state."}, "notes": ["The moments are spins alone, and a site's is that within a sphere whose radius is about 0.4 of its atom's shortest bond.", "A label such as Zn1 counts that element's sites, in the structure's order.", "The polarisation is averaged over about 0.1 eV, and is negative since it favours the spin of the negative moments.", "The values leave out spin–orbit coupling."], "caution": "Some of these results are doubtful; see the notes after them.", "values": {"magnetic_order": "ferrimagnetic", "kind_of_order_is_decided_in_this_method": false, "net_moment_μB_per_formula_unit": 0.0, "site_moments_μB": {"Zn1": 0.05}, "spin_polarisation_at_fermi_level_percent": -2, "list_of_orders": [{"order": "parallel spins", "energy_meV_per_magnetic_atom": 0}, {"order": "no moments", "energy_meV_per_magnetic_atom": 6.4}]}, "structure": {"cell": {"a": 10.713, "b": 11.37, "c": 11.421}, "sites": [["Sr", "8l", 0, 0.3034, 0.2448], ["Sr", "8m", 0.1915, 0, 0.1689], ["Sr", "8n", 0.2706, 0.3227, 0], ["Zn", "4g", 0, 0.1536, 0], ["Zn", "4i", 0, 0, 0.3927], ["Bi", "2b", 0, 0.5, 0.5], ["Bi", "2d", 0.5, 0, 0.5]], "relaxed_in": "r²SCAN", "starting_structure": "a calculated one from the Alexandria database"}, "ground_state": {"method": "r²SCAN", "program": "dft", "energy_above_hull_meV_per_atom": 56}, "notes_on_the_results": {"notes": ["By their coarse meshes of k-points, the list's energies can be several meV off.", "The magnetic order is undecided, since the lowest states are too close to rank with confidence. The values are for one of them. The sites' moments are cancelled by an opposed spin that is spread over the other atoms and between them. DFT often gives a metal weak moments that the real one lacks, so this one's may not be real.", "This is the lowest state found from two collinear starts. The list's distances and energies, per magnetic atom, are from rougher runs with fewer k-points, on the structure relaxed from parallel spins. With the two compared states relaxed and with the full k-points, the best other state whose large spins aren't parallel lies 1.1 meV per magnetic atom higher. The atoms that count as magnetic here are half of the Zn."]}}